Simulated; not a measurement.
{"formula": "Na2CeCuF8", "space_group": "P-1", "property": "a calculation that gave no result", "of": {"calculation": "magnetocrystalline anisotropy", "settings": {"functional": "r2SCAN", "self-consistent": false}}, "method": {"name": "magnetocrystalline anisotropy, for the crystal as relaxed in r²SCAN+U (U = 3 eV on Cu)", "program": "dft"}, "notes": ["The remaining notes are on the crystal's structure and ground state.", "In our tests on five chlorides and bromides, the gap in r²SCAN with a U was up to 1.5 eV too narrow. We have tested no fluoride, whose gap may be several eV too narrow.", "r²SCAN+U can choose the wrong magnetic order, or give one to a crystal that really has none."], "caution": "The crystal's structure or ground state is in some doubt; see the notes after the results.", "structure": {"cell": {"a": 3.87, "b": 5.267, "c": 7.889, "alpha": 86.35, "beta": 89.85, "gamma": 87.77}, "sites": [["Na", "2i", 0.4921, 0.4621, 0.2845], ["Ce", "1a", 0, 0, 0], ["Cu", "1b", 0, 0, 0.5], ["F", "2i", 0.0182, 0.3283, 0.8253], ["F", "2i", 0.0249, 0.1488, 0.2706], ["F", "2i", 0.3694, 0.7671, 0.4677], ["F", "2i", 0.496, 0.7778, 0.9515]], "relaxed_in": "r²SCAN+U (U = 3 eV on Cu)", "starting_structure": "a calculated one from the Alexandria database"}, "ground_state": {"method": "r²SCAN+U", "program": "dft", "energy_above_hull_meV_per_atom": 39, "magnetic_order": "ferromagnetic", "kind_of_order_is_decided_in_this_method": false}, "notes_on_the_results": {"notes": ["The anisotropy is not settled, since second variation couldn't be solved, and self-consistent runs alone aren't made for an order of so low a symmetry. The finest k-mesh has 96 points, with a smearing of 0.05 eV.", "The remaining notes are on the crystal's structure and ground state.", "The magnetic order is undecided, since the lowest states are too close to rank with confidence."]}, "run_times": {"this_calculation": ["r²SCAN single point with force-theorem magnetic anisotropy, stopped by an error (12 atoms, 64 k-points, spin-polarised): 29 s on 16 vCPUs (Intel Xeon).", "r²SCAN single point (12 atoms, 64 k-points, spin-polarised): 50 s on 4 vCPUs (Intel Xeon).", "r²SCAN single point (12 atoms, 96 k-points, spin-polarised): 23 s on 16 vCPUs (Intel Xeon).", "pymatgen, Ewald sums of magnetic dipoles: 1 s on 4 vCPUs (AMD EPYC).", "Together these used 17 vCPU-minutes."]}}